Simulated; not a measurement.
{"formula": "Mo6AlSn", "space_group": "Pm-3", "property": "optical response and colour of a metal", "method": {"name": "r²SCAN", "program": "dft", "known_error": "In our tests on 21 metals, its reflectance near 633 nm missed the measured one by 4 percentage points in the median, but by 19 to 28 in copper, TiN and AuAl₂, and in an earlier test by 38 in VN."}, "notes": ["The spectrum is that of independent particles, without local fields or spin–orbit coupling. The free electrons' damping isn't calculated, but taken as 0.1 eV. The transitions between bands are smeared by 0.1 eV, and their lifetimes, which would smooth peaks and dips, are left out.", "A reflectance is a flat surface's at normal incidence, and the colour is that of its mirror reflection in daylight. They and ε are means over polarisations. The film is free-standing and has that mean ε, and the sunlight is AM1.5G. The sphere is far smaller than the wavelength, and a value for a range is a mean over photon energy.", "The lowest plasmon is taken as the first energy at which ε₁ rises through zero with an ε₂ under 2, or under 5 if that zero is sharp. The strongest peak of energy loss can lie far higher. Over 8 eV ε₁ often grazes zero, so the plasmon can be many eV wide, and another zero could have counted. Its energy hasn't been tested against measurement.", "The remaining notes are on the crystal's structure and ground state.", "r²SCAN puts grey tin, the reference for Sn, about 0.1 eV per atom too far below white tin, the metal (against the real difference in Mehl et al., arXiv:2010.07168). So a metal's formation energy can be about 0.1 eV too high for each Sn atom, as our fit to measured intermetallics also finds, with a wide scatter. That changes its energy above the hull only where elemental Sn is a competing phase."], "structure": {"cell": {"a": 5.025}, "sites": [["Mo", "6f", 0.2437, 0, 0.5], ["Al", "1a", 0, 0, 0], ["Sn", "1b", 0.5, 0.5, 0.5]], "relaxed_in": "r²SCAN", "starting_structure": "a guess, made by putting other elements into another crystal's structure, and relaxing or resizing it with learned potentials"}, "values": {"unscreened_plasma_energy_of_free_electrons_eV": 4.84, "lowest_plasmon_eV": 21.21, "interband_onset_eV": null, "reflectance_percent": {"450 nm": 57, "550 nm": 60, "633 nm": 59, "650 nm": 59}, "permittivity_at_633_nm": {"ε1": 5.0, "ε2": 33}, "interband_ε2": {"0.5 eV": 69, "0.75 eV": 57, "1 eV": 41, "1.25 eV": 39, "1.5 eV": 34, "2 eV": 32, "3 eV": 23, "5 eV": 11}, "colour_CIELAB": {"L*": 82, "a*": -1, "b*": 2, "C*": 3}, "sunlight_absorbed_by_an_opaque_piece_percent": 38, "daylight_through_a_10_nm_film_percent": 13, "absorption_of_a_small_sphere_in_water_um2_per_um3": {"400 to 700 nm": 9.4, "700 to 1350 nm": 3.8}, "mean_interband_ε2_from_800_to_2500_nm": 47}, "ground_state": {"method": "r²SCAN", "program": "dft", "energy_above_hull_meV_per_atom": 32, "magnetic_order": "none"}, "notes_on_the_results": {"notes": ["The mean ε₁ first rises through zero at 1.08 eV, but with an ε₂ of 39 that is too damped to count as a plasmon. The lowest zero that is sharp, or has little loss, is the plasmon at 21.21 eV.", "The mean ε₂ of the transitions between bands is already over 1 at 0.3 eV, the lowest energy that is looked at, so no onset is given. A clear window, in which it stays under 1 just above the plasmon, is looked for only where the plasmon lies under 5 eV.", "The absorption of a small sphere of it in water has no strong, clear peak between 0.5 and 5 eV, but rises to 44 μm² per μm³ by 5 eV. The sphere's plasmon needs ε₁ near −3.5 and a small ε₂."]}, "run_times": {"this_property": ["r²SCAN single point with independent-particle optics (8 atoms, 432 k-points, 123 bands, k·p interpolation between the k-points): 51 s on 4 vCPUs (AMD EPYC)."]}}